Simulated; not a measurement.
{"title": "Infrared bands before and after a step. Next cycle's ligand exchange, on α-cristobalite SiO₂(101) with 4.9 single silanols per nm²: first HfCl₄ binds at O–H and loses Cl as HCl; then H₂O replaces the grafted group's Cl with OH, releasing HCl (three times); and in this step HfCl₄ binds at the grafted group's O–H and loses Cl as HCl", "sort": "next cycle's ligand exchange", "process": "Steps of this sort occur in a precursor's half-cycle of atomic layer deposition. These molecules and this surface are one of many combinations that were calculated for comparison, and need not be a working process.", "equation": "Hf–O–H* + HfCl₄ → Hf–O–HfCl₃* + HCl", "notation": "A star marks what is bound to the surface. The atoms before a grafted atom count the surface's hydrogens that its ligands have taken, and it may be bonded to more.", "surface": "α-cristobalite SiO₂(101) with 4.9 single silanols per nm², carrying the product of O–H* + HfCl₄ → O–HfCl₃* + HCl, and then of O–HfCl₃* + H₂O → O–HfCl₂(OH)* + HCl, and then of O–HfCl₂(OH)* + H₂O → O–HfCl(OH)₂* + HCl, and then of O–HfCl(OH)₂* + H₂O → O–Hf(OH)₃* + HCl. Its Hf atom is bonded to one O and one OH of the face's own", "molecules": ["HfCl₄, hafnium tetrachloride", "H₂O, water", "HCl, hydrogen chloride"], "series": [{"series": "on α-cristobalite SiO₂(101) with 4.9 single silanols per nm²: first HfCl₄ binds at O–H and loses Cl as HCl; then H₂O replaces the grafted group's Cl with OH, releasing HCl (three times); and in this step MCl₄ binds at the grafted group's O–H and loses Cl as HCl", "what_changes": "the central atom M", "here": "Hf"}, {"series": "on α-cristobalite SiO₂(101) with 4.9 single silanols per nm²: first HfCl₄ binds at O–H and loses Cl as HCl; then H₂O replaces the grafted group's Cl with OH, releasing HCl (three times); and in this step HfL₄ binds at the grafted group's O–H and loses L as HL", "what_changes": "the ligand L", "here": "Cl"}, {"series": "on α-cristobalite SiO₂(101) with 4.9 single silanols per nm², at a grafted M–OH: HfCl₄ binds at O–H and loses Cl as HCl", "what_changes": "the hydroxide or amide that is grafted beneath", "here": "Hf(OH)₃"}], "method": {"structures": "The slab was cut from the bulk crystal, with two sheets of tetrahedra. Its lowest layers are held at the bulk's places, and their cut bonds are capped with H. Its top was annealed with the learned potential PET-MAD-S 1.6, and r²SCAN+rVV10 then chose among several forms. The cell has r²SCAN+rVV10's own lattice constants. A learned potential (or in a few steps a rule) proposed the step's product, and r²SCAN+rVV10 in our DFT code relaxed it and the surface before the step. Lower forms may exist. The periodic cell is 12.86 by 12.86 Å at 99°, with about 10 Å of vacuum along z. For this record each method relaxed all but the 40 held atoms again, in that same cell, by our quasi-Newton optimiser on VASP's forces, to 0.015 eV/Å unless a doubt says otherwise.", "dft": "Plane-wave PAW DFT in VASP 6.6.1, with a cutoff of 520 eV, the Γ point alone, Gaussian smearing of 0.01 eV, a dipole correction, and no spin unless a note says so. A value is r²SCAN+rVV10's unless it names another method.", "vibrations": "Each method's force constants are from central differences of its forces, at ±0.03 Å, or ±0.015 Å for an H on C, N, O, F or another H. Only the atoms whose positions are listed move: the added and the reacting groups, some other groups whose bond to H the step stretches, shortens or turns, and some of the atoms that hold them. The others are held in place, and atoms that a translation of the slab relates share their constants.", "bands": "A band gathers nearby modes with one assignment, and gives their summed intensity and their mean wavenumber, weighted by the intensities of r²SCAN+rVV10's modes. Another method's modes, and those with every moving H replaced by D, are matched by overlap, and left out where that is poor. Modes under 300 cm⁻¹ aren't given, nor the slab's own, nor most that are dark because like groups move out of phase. A band's coupling is the kinetic energy that the held neighbours would have as free masses, as a share of its own. It's stated from 4%, where the band is less sure, and the band is left out from 8%, or from 30% for a ligand's own motion. Some that are given still lie among the slab's own phonons, and would mix with them.", "assignments": "Our code makes the assignments, by each bond's share of the potential energy and the bends' kinetic energies. Shares are rough for bends, and for bonds in a ring or a bridge, so a name with a share under half is unsure too. “On” lists a group's bonded neighbours, and a dash says nothing of a bond's order. Symmetric and antisymmetric compare a bridge's bonds to like atoms, and otherwise the like bonds of the atom that is named first. A skeletal bend changes the directions of the named atom's bonds to heavy atoms. Its share is scaled down above 1100 cm⁻¹, where such motion is mostly recoil. A group is called hydrogen-bonded if its H points towards a C, N, O or F within 2.2 Å, and weakly so within 2.6 Å. Those limits are 2.3 and 2.9 Å for a heavier chalcogen or halogen, and 1.8 and 2.05 Å for a hydride. A force constant is the Cartesian one between the bond's two atoms, along the bond, and not a valence one.", "intensities": "An intensity is the usual double-harmonic one, per mole of cells, for only the named directions of the field. The normal one is from the slope of the whole cell's dipole, so it includes the slab's screening, and is that for a field in the vacuum. The in-plane one sums both directions, from PBEsol's Born charges by perturbation theory, with no dipole correction. These are rough on so few k-points, and what their sum misses zero by is taken off the slab's own heavy atoms. ", "anharmonicity": "“With anharmonicity” is an estimate for stretches of H, which takes each bond as a Morse oscillator whose exponent is from DFT's forces at ±0.06 Å, with one exponent for all of a carbon's H. It's rough for hydrogen-bonded groups."}, "known_errors": ["Against 27 measured bands of groups on oxides and nitrides, mostly as powders or films, r²SCAN+rVV10's wavenumbers (with anharmonicity for stretches of H, and otherwise harmonic) are a median 1.5% off, or 27 cm⁻¹, with 11 too high. 25 are within 6%, and the worst is 9% off. Of 24 differences of 20 cm⁻¹ or more between like bands, 19 have the right sign, and their median error is 60%. 2 more measured bands couldn't be matched with a calculated one. 1 hadn't finished, and couldn't turn the verdict. That missed our marks, which were a median of 2.5%, nine in ten within 6%, four signs in five, and differences to 50%.", "Intensities weren't checked on surfaces. In 21 measured bands of 8 small gases, r²SCAN+rVV10's are a median 18% off, and lie between 0.7 and 1.6 times the measured ones, which are themselves unsure by 10 to 20%.", "On 10 structures, letting one more shell of atoms move moved the bands above 1200 cm⁻¹ by a median of under 0.1% (at most 0.9%), and moved or split the lower ones by a median 0.7% (at most 7.4%). The former's intensities of over 10 km/mol changed by a median of under 1% (at most 87%).", "On 10 structures, a cutoff of 800 eV with finer grids (or on a metal a finer k-mesh and semicore shells) moved the bands above 1200 cm⁻¹ by a median 0.4% (at most 0.9%), and moved or split the lower ones by a median 0.2% (at most 2.1%). The former's intensities of over 10 km/mol changed by a median 3% (at most 25%).", "Wavenumbers are unscaled, and are for this one structure at rest, with its periodic images moving in phase. Overtones, Fermi resonances, line widths, temperature, other conformers and sites, and coupling to groups that are held are all left out."], "before_the_step": {"moving_atoms": "HfSi₈H₁₀O₁₁", "modes_given": "32 of 90", "bands": [{"assignment": "O–H stretch of OH on Hf", "at": "O117", "modes": 1, "harmonic_per_cm": {"r²SCAN+rVV10": 3928, "rev-vdW-DF2": 3804, "PBEsol": 3828}, "with_anharmonicity_per_cm": 3743, "harmonic_with_D_per_cm": 2864, "normal_intensity_km_per_mol": {"r²SCAN+rVV10": 100, "rev-vdW-DF2": 99, "PBEsol": 110}, "in_plane_intensity_km_per_mol": {"PBEsol": 78}, "bond_Å": {"r²SCAN+rVV10": 0.954, "rev-vdW-DF2": 0.964, "PBEsol": 0.964}, "force_constant_eV_per_Å2": 53.3}, {"assignment": "O–H stretch of OH on Hf", "at": "O114", "modes": 1, "harmonic_per_cm": {"r²SCAN+rVV10": 3852, "rev-vdW-DF2": 3728, "PBEsol": 3752}, "with_anharmonicity_per_cm": 3667, "harmonic_with_D_per_cm": 2806, "normal_intensity_km_per_mol": {"r²SCAN+rVV10": 0.3, "rev-vdW-DF2": 0.6, "PBEsol": 0.8}, "in_plane_intensity_km_per_mol": {"PBEsol": 140}, "bond_Å": {"r²SCAN+rVV10": 0.959, "rev-vdW-DF2": 0.969, "PBEsol": 0.969}, "force_constant_eV_per_Å2": 51.2}, {"assignment": "O–H stretch of OH on Hf", "at": "O111", "modes": 1, "harmonic_per_cm": {"r²SCAN+rVV10": 3807, "rev-vdW-DF2": 3683, "PBEsol": 3709}, "with_anharmonicity_per_cm": 3623, "harmonic_with_D_per_cm": 2771, "normal_intensity_km_per_mol": {"r²SCAN+rVV10": 20, "rev-vdW-DF2": 18, "PBEsol": 23}, "in_plane_intensity_km_per_mol": {"PBEsol": 51}, "bond_Å": {"r²SCAN+rVV10": 0.962, "rev-vdW-DF2": 0.973, "PBEsol": 0.973}, "force_constant_eV_per_Å2": 49.6}, {"assignment": "O–H stretch of OH on Si", "at": "O106", "modes": 1, "harmonic_per_cm": {"r²SCAN+rVV10": 3795, "rev-vdW-DF2": 3654, "PBEsol": 3670}, "with_anharmonicity_per_cm": 3608, "harmonic_with_D_per_cm": 2763, "normal_intensity_km_per_mol": {"r²SCAN+rVV10": 7.2, "rev-vdW-DF2": 6.3, "PBEsol": 6.7}, "in_plane_intensity_km_per_mol": {"PBEsol": 200}, "bond_Å": {"r²SCAN+rVV10": 0.963, "rev-vdW-DF2": 0.974, "PBEsol": 0.975}, "force_constant_eV_per_Å2": 49.3}, {"assignment": "O–H stretch of weakly hydrogen-bonded OH on Si", "at": "O99 O107", "modes": 2, "harmonic_per_cm": {"r²SCAN+rVV10": 3762, "rev-vdW-DF2": 3623, "PBEsol": 3605}, "range_per_cm": [3747, 3777], "by_field_per_cm": {"normal": 3750, "in_plane": 3763}, "with_anharmonicity_per_cm": 3571, "harmonic_with_D_per_cm": 2740, "normal_intensity_km_per_mol": {"r²SCAN+rVV10": 17, "rev-vdW-DF2": 16, "PBEsol": 13}, "in_plane_intensity_km_per_mol": {"PBEsol": 670}, "bond_Å": {"r²SCAN+rVV10": 0.965, "rev-vdW-DF2": 0.976, "PBEsol": 0.978}, "force_constant_eV_per_Å2": 48.7, "hydrogen_bond": "2.52 Å from H to O"}, {"assignment": "O–H stretch of OH on Hf and Si", "at": "O104", "modes": 1, "harmonic_per_cm": {"r²SCAN+rVV10": 3693, "rev-vdW-DF2": 3574, "PBEsol": 3541}, "with_anharmonicity_per_cm": 3501, "harmonic_with_D_per_cm": 2688, "normal_intensity_km_per_mol": {"r²SCAN+rVV10": 15, "rev-vdW-DF2": 13, "PBEsol": 23}, "in_plane_intensity_km_per_mol": {"PBEsol": 170}, "bond_Å": {"r²SCAN+rVV10": 0.969, "rev-vdW-DF2": 0.979, "PBEsol": 0.982}, "force_constant_eV_per_Å2": 46.2}, {"assignment": "O–H stretch of weakly hydrogen-bonded OH on Si", "at": "O100", "modes": 1, "harmonic_per_cm": {"r²SCAN+rVV10": 3683, "rev-vdW-DF2": 3530, "PBEsol": 3479}, "with_anharmonicity_per_cm": 3484, "harmonic_with_D_per_cm": 2683, "normal_intensity_km_per_mol": {"r²SCAN+rVV10": 16, "rev-vdW-DF2": 15, "PBEsol": 14}, "in_plane_intensity_km_per_mol": {"PBEsol": 530}, "bond_Å": {"r²SCAN+rVV10": 0.969, "rev-vdW-DF2": 0.981, "PBEsol": 0.985}, "force_constant_eV_per_Å2": 46.8, "hydrogen_bond": "2.29 Å from H to O"}, {"assignment": "O–H stretch of hydrogen-bonded OH on Si", "at": "O97 O105", "modes": 2, "harmonic_per_cm": {"r²SCAN+rVV10": 3338, "rev-vdW-DF2": 3206, "PBEsol": 3069}, "range_per_cm": [3330, 3359], "by_field_per_cm": {"normal": 3355, "in_plane": 3336}, "with_anharmonicity_per_cm": 3072, "harmonic_with_D_per_cm": 2438, "normal_intensity_km_per_mol": {"r²SCAN+rVV10": 450, "rev-vdW-DF2": 450, "PBEsol": 540}, "in_plane_intensity_km_per_mol": {"PBEsol": 3500}, "bond_Å": {"r²SCAN+rVV10": 0.983, "rev-vdW-DF2": 0.995, "PBEsol": 1.004}, "force_constant_eV_per_Å2": 39.5, "hydrogen_bond": "1.77 Å from H to O"}, {"assignment": "bend of OH on Si", "at": "O105", "modes": 1, "harmonic_per_cm": {"r²SCAN+rVV10": 1088, "rev-vdW-DF2": 1074, "PBEsol": 1108}, "harmonic_with_D_per_cm": 809, "normal_intensity_km_per_mol": {"r²SCAN+rVV10": 47, "rev-vdW-DF2": 34, "PBEsol": 28}, "in_plane_intensity_km_per_mol": {"PBEsol": 43}}, {"assignment": "Si–O stretch of O on Hf and Si", "at": "O98", "share_percent": 48, "mixed_with": "Hf–O stretch of O on Hf and Si (17%)", "modes": 1, "harmonic_per_cm": {"r²SCAN+rVV10": 1053, "rev-vdW-DF2": 1022, "PBEsol": 1037}, "harmonic_with_D_per_cm": 1048, "normal_intensity_km_per_mol": {"r²SCAN+rVV10": 490, "rev-vdW-DF2": 470, "PBEsol": 250}, "in_plane_intensity_km_per_mol": {"PBEsol": 31}, "bond_Å": {"r²SCAN+rVV10": 1.608, "rev-vdW-DF2": 1.621, "PBEsol": 1.619}, "force_constant_eV_per_Å2": 26.6}, {"assignment": "bend of OH on Hf and Si", "at": "O104", "share_percent": 34, "mixed_with": "Si–O stretch of OH on Si (24%); bend of OH on Si (16%)", "modes": 2, "harmonic_per_cm": {"r²SCAN+rVV10": 1004, "rev-vdW-DF2": 980, "PBEsol": 973}, "range_per_cm": [998, 1016], "by_field_per_cm": {"normal": 998, "in_plane": 1005}, "normal_intensity_km_per_mol": {"r²SCAN+rVV10": 34, "rev-vdW-DF2": 27, "PBEsol": 280}, "in_plane_intensity_km_per_mol": {"PBEsol": 360}}, {"assignment": "bend of OH on Si", "at": "O100", "share_percent": 66, "mixed_with": "Si–O stretch of OH on Si (18%); motion of the slab's own bonds (15%)", "modes": 1, "harmonic_per_cm": {"r²SCAN+rVV10": 987, "rev-vdW-DF2": 977, "PBEsol": 991}, "normal_intensity_km_per_mol": {"r²SCAN+rVV10": 5.4, "rev-vdW-DF2": 3.1, "PBEsol": 5.5}, "in_plane_intensity_km_per_mol": {"PBEsol": 88}}, {"assignment": "Si–O stretch of OH on Si", "at": "O97 O99 O100 O105 O106 O107", "share_percent": 60, "mixed_with": "motion of the slab's own bonds (19%); bend of OH on Si (18%)", "modes": 7, "harmonic_per_cm": {"r²SCAN+rVV10": 937, "rev-vdW-DF2": 914, "PBEsol": 926}, "range_per_cm": [891, 981], "harmonic_with_D_per_cm": 926, "normal_intensity_km_per_mol": {"r²SCAN+rVV10": 430, "rev-vdW-DF2": 440, "PBEsol": 360}, "in_plane_intensity_km_per_mol": {"PBEsol": 670}, "bond_Å": {"r²SCAN+rVV10": 1.62, "rev-vdW-DF2": 1.634, "PBEsol": 1.629}, "force_constant_eV_per_Å2": 27.8}, {"assignment": "bend of OH on Si", "at": "O99 O106", "share_percent": 52, "mixed_with": "Si–O stretch of OH on Si (30%); motion of the slab's own bonds (16%)", "modes": 2, "harmonic_per_cm": {"r²SCAN+rVV10": 886, "rev-vdW-DF2": 867, "PBEsol": 876}, "range_per_cm": [876, 903], "by_field_per_cm": {"normal": 903, "in_plane": 879}, "normal_intensity_km_per_mol": {"r²SCAN+rVV10": 54, "rev-vdW-DF2": 0.4, "PBEsol": 29}, "in_plane_intensity_km_per_mol": {"PBEsol": 150}}, {"assignment": "Si–O stretch of OH on Hf and Si", "at": "O104", "share_percent": 47, "mixed_with": "torsion of OH on Si (17%)", "modes": 2, "harmonic_per_cm": {"r²SCAN+rVV10": 843, "rev-vdW-DF2": 821, "PBEsol": 839}, "range_per_cm": [839, 857], "by_field_per_cm": {"normal": 855, "in_plane": 842}, "normal_intensity_km_per_mol": {"r²SCAN+rVV10": 20, "rev-vdW-DF2": 18, "PBEsol": 20}, "in_plane_intensity_km_per_mol": {"PBEsol": 240}, "bond_Å": {"r²SCAN+rVV10": 1.668, "rev-vdW-DF2": 1.682, "PBEsol": 1.679}, "force_constant_eV_per_Å2": 19.9}, {"assignment": "torsion of OH on Si", "at": "O105", "share_percent": 76, "modes": 1, "harmonic_per_cm": {"r²SCAN+rVV10": 814, "rev-vdW-DF2": 799, "PBEsol": 869}, "normal_intensity_km_per_mol": {"r²SCAN+rVV10": 16, "rev-vdW-DF2": 18, "PBEsol": 13}, "in_plane_intensity_km_per_mol": {"PBEsol": 130}}, {"assignment": "Hf–O stretch of OH on Hf", "at": "O114", "share_percent": 51, "mixed_with": "bend of OH on Hf (31%)", "coupling_percent": 4, "modes": 1, "harmonic_per_cm": {"r²SCAN+rVV10": 616, "rev-vdW-DF2": 609, "PBEsol": 618}, "normal_intensity_km_per_mol": {"r²SCAN+rVV10": 0.7, "rev-vdW-DF2": 0.7, "PBEsol": 0.9}, "in_plane_intensity_km_per_mol": {"PBEsol": 120}, "bond_Å": {"r²SCAN+rVV10": 1.987, "rev-vdW-DF2": 1.998, "PBEsol": 1.993}, "force_constant_eV_per_Å2": 17.2}, {"assignment": "Hf–O stretch of OH on Hf", "at": "O111 O114", "share_percent": 61, "mixed_with": "bend of OH on Hf (17%)", "modes": 2, "harmonic_per_cm": {"r²SCAN+rVV10": 546, "rev-vdW-DF2": 531, "PBEsol": 531}, "range_per_cm": [536, 551], "by_field_per_cm": {"normal": 538, "in_plane": 546}, "normal_intensity_km_per_mol": {"r²SCAN+rVV10": 13, "rev-vdW-DF2": 5.2, "PBEsol": 2.2}, "in_plane_intensity_km_per_mol": {"PBEsol": 440}, "bond_Å": {"r²SCAN+rVV10": 2.016, "rev-vdW-DF2": 2.028, "PBEsol": 2.028}, "force_constant_eV_per_Å2": 15.1}, {"assignment": "bend of OH on Hf and Si", "at": "O104", "share_percent": 62, "coupling_percent": 8, "modes": 1, "harmonic_per_cm": {"r²SCAN+rVV10": 521, "rev-vdW-DF2": 498, "PBEsol": 545}, "normal_intensity_km_per_mol": {"r²SCAN+rVV10": 16, "rev-vdW-DF2": 22, "PBEsol": 20}, "in_plane_intensity_km_per_mol": {"PBEsol": 140}}, {"assignment": "torsion of OH on Hf", "at": "O111", "share_percent": 76, "coupling_percent": 14, "modes": 1, "harmonic_per_cm": {"r²SCAN+rVV10": 429, "rev-vdW-DF2": 419, "PBEsol": 419}, "harmonic_with_D_per_cm": 327, "normal_intensity_km_per_mol": {"r²SCAN+rVV10": 24, "rev-vdW-DF2": 18, "PBEsol": 12}, "in_plane_intensity_km_per_mol": {"PBEsol": 10}}], "strongest_left_out_for_their_coupling": ["torsion of OH on Si", "torsion of OH on Hf", "Hf–O stretch of OH on Hf and Si", "skeletal bend at Hf on five O", "Hf–O stretch of O on Hf and Si"], "agreement": "rev-vdW-DF2's wavenumbers lie a mean 2.8% below r²SCAN+rVV10's, and it agrees on the order of 46 of 46 pairs of bands 20 to 200 cm⁻¹ apart. PBEsol's wavenumbers lie a mean 1.6% below r²SCAN+rVV10's, and it agrees on the order of 44 of 46 pairs of bands 20 to 200 cm⁻¹ apart.", "positions_Å": "Si73 4.95 7.44 11.15; Si74 1.25 10.60 11.10; Si75 -6.23 16.99 11.13; Si76 -2.43 13.81 11.12; Si81 5.07 12.34 11.45; Si82 1.31 15.46 11.54; Si83 8.80 9.13 11.55; Si84 -2.42 18.60 11.50; O97 5.20 8.00 12.64; O98 1.51 11.19 12.57; O99 -6.10 17.59 12.63; O100 -2.20 14.47 12.59; H101 4.61 8.60 13.14; H102 -5.22 17.80 12.95; H103 -1.29 14.44 12.92; O104 4.75 11.67 12.94; O105 0.97 14.81 12.98; O106 8.65 8.49 13.03; O107 -2.75 17.89 12.92; H108 7.86 7.96 13.19; H109 -2.42 16.99 13.05; Hf110 2.72 11.39 14.08; O111 3.86 9.73 14.28; H112 5.29 10.90 13.21; H113 3.62 9.13 15.00; O114 2.93 13.36 14.26; H115 1.67 14.31 13.47; H116 3.70 13.93 14.29; O117 1.65 11.02 15.63; H118 1.05 11.32 16.31"}, "after_the_step": {"moving_atoms": "Hf₂Si₈H₉O₁₁Cl₃", "modes_given": "33 of 99", "bands": [{"assignment": "O–H stretch of OH on Hf", "at": "O114", "modes": 1, "harmonic_per_cm": {"r²SCAN+rVV10": 3860, "rev-vdW-DF2": 3736, "PBEsol": 3755}, "with_anharmonicity_per_cm": 3675, "harmonic_with_D_per_cm": 2813, "normal_intensity_km_per_mol": {"r²SCAN+rVV10": 35, "rev-vdW-DF2": 31, "PBEsol": 36}, "in_plane_intensity_km_per_mol": {"PBEsol": 160}, "bond_Å": {"r²SCAN+rVV10": 0.958, "rev-vdW-DF2": 0.969, "PBEsol": 0.969}, "force_constant_eV_per_Å2": 51.3}, {"assignment": "O–H stretch of OH on two Hf", "at": "O117", "modes": 1, "harmonic_per_cm": {"r²SCAN+rVV10": 3797, "rev-vdW-DF2": 3669, "PBEsol": 3687}, "with_anharmonicity_per_cm": 3609, "harmonic_with_D_per_cm": 2765, "normal_intensity_km_per_mol": {"r²SCAN+rVV10": 2.3, "rev-vdW-DF2": 2.8, "PBEsol": 0.5}, "in_plane_intensity_km_per_mol": {"PBEsol": 120}, "bond_Å": {"r²SCAN+rVV10": 0.963, "rev-vdW-DF2": 0.973, "PBEsol": 0.973}, "force_constant_eV_per_Å2": 49.4}, {"assignment": "O–H stretch of OH on Si", "at": "O100 O106", "modes": 2, "harmonic_per_cm": {"r²SCAN+rVV10": 3795, "rev-vdW-DF2": 3653, "PBEsol": 3636}, "range_per_cm": [3781, 3807], "by_field_per_cm": {"normal": 3786, "in_plane": 3795}, "with_anharmonicity_per_cm": 3606, "harmonic_with_D_per_cm": 2764, "normal_intensity_km_per_mol": {"r²SCAN+rVV10": 17, "rev-vdW-DF2": 15, "PBEsol": 14}, "in_plane_intensity_km_per_mol": {"PBEsol": 590}, "bond_Å": {"r²SCAN+rVV10": 0.963, "rev-vdW-DF2": 0.974, "PBEsol": 0.976}, "force_constant_eV_per_Å2": 49.5}, {"assignment": "O–H stretch of weakly hydrogen-bonded OH on Si", "at": "O99", "modes": 1, "harmonic_per_cm": {"r²SCAN+rVV10": 3745, "rev-vdW-DF2": 3600, "PBEsol": 3593}, "with_anharmonicity_per_cm": 3553, "harmonic_with_D_per_cm": 2728, "normal_intensity_km_per_mol": {"r²SCAN+rVV10": 12, "rev-vdW-DF2": 9.0, "PBEsol": 6.2}, "in_plane_intensity_km_per_mol": {"PBEsol": 250}, "bond_Å": {"r²SCAN+rVV10": 0.966, "rev-vdW-DF2": 0.978, "PBEsol": 0.979}, "force_constant_eV_per_Å2": 48.2, "hydrogen_bond": "2.58 Å from H to O"}, {"assignment": "O–H stretch of weakly hydrogen-bonded OH on Si", "at": "O107", "modes": 1, "harmonic_per_cm": {"r²SCAN+rVV10": 3698, "rev-vdW-DF2": 3555, "PBEsol": 3548}, "with_anharmonicity_per_cm": 3497, "harmonic_with_D_per_cm": 2693, "normal_intensity_km_per_mol": {"r²SCAN+rVV10": 160, "rev-vdW-DF2": 170, "PBEsol": 210}, "in_plane_intensity_km_per_mol": {"PBEsol": 480}, "bond_Å": {"r²SCAN+rVV10": 0.968, "rev-vdW-DF2": 0.979, "PBEsol": 0.981}, "force_constant_eV_per_Å2": 46.7, "hydrogen_bond": "2.43 Å from H to Cl"}, {"assignment": "O–H stretch of weakly hydrogen-bonded OH on Si", "at": "O97", "modes": 1, "harmonic_per_cm": {"r²SCAN+rVV10": 3641, "rev-vdW-DF2": 3494, "PBEsol": 3403}, "with_anharmonicity_per_cm": 3433, "harmonic_with_D_per_cm": 2652, "normal_intensity_km_per_mol": {"r²SCAN+rVV10": 160, "rev-vdW-DF2": 170, "PBEsol": 310}, "in_plane_intensity_km_per_mol": {"PBEsol": 290}, "bond_Å": {"r²SCAN+rVV10": 0.97, "rev-vdW-DF2": 0.982, "PBEsol": 0.988}, "force_constant_eV_per_Å2": 45.3, "hydrogen_bond": "2.39 Å from H to Cl"}, {"assignment": "O–H stretch of hydrogen-bonded OH on Si", "at": "O105", "modes": 1, "harmonic_per_cm": {"r²SCAN+rVV10": 3550, "rev-vdW-DF2": 3401, "PBEsol": 3301}, "with_anharmonicity_per_cm": 3321, "harmonic_with_D_per_cm": 2589, "normal_intensity_km_per_mol": {"r²SCAN+rVV10": 110, "rev-vdW-DF2": 140, "PBEsol": 180}, "in_plane_intensity_km_per_mol": {"PBEsol": 1300}, "bond_Å": {"r²SCAN+rVV10": 0.973, "rev-vdW-DF2": 0.985, "PBEsol": 0.992}, "force_constant_eV_per_Å2": 43.9, "hydrogen_bond": "1.90 Å from H to O"}, {"assignment": "O–H stretch of weakly hydrogen-bonded OH on Hf and Si", "at": "O104", "modes": 1, "harmonic_per_cm": {"r²SCAN+rVV10": 3543, "rev-vdW-DF2": 3408, "PBEsol": 3433}, "with_anharmonicity_per_cm": 3339, "harmonic_with_D_per_cm": 2580, "normal_intensity_km_per_mol": {"r²SCAN+rVV10": 20, "rev-vdW-DF2": 0.2, "PBEsol": 23}, "in_plane_intensity_km_per_mol": {"PBEsol": 380}, "bond_Å": {"r²SCAN+rVV10": 0.979, "rev-vdW-DF2": 0.99, "PBEsol": 0.99}, "force_constant_eV_per_Å2": 42.9, "hydrogen_bond": "2.30 Å from H to O"}, {"assignment": "bend of OH on Hf and Si", "at": "O104", "modes": 1, "harmonic_per_cm": {"r²SCAN+rVV10": 1116, "rev-vdW-DF2": 1094, "PBEsol": 1058}, "harmonic_with_D_per_cm": 872, "normal_intensity_km_per_mol": {"r²SCAN+rVV10": 150, "rev-vdW-DF2": 120, "PBEsol": 240}, "in_plane_intensity_km_per_mol": {"PBEsol": 98}}, {"assignment": "Si–O stretch of O on Hf and Si", "at": "O98", "share_percent": 68, "mixed_with": "Hf–O stretch of O on Hf and Si (21%)", "modes": 1, "harmonic_per_cm": {"r²SCAN+rVV10": 1030, "rev-vdW-DF2": 999, "PBEsol": 1013}, "harmonic_with_D_per_cm": 1033, "normal_intensity_km_per_mol": {"r²SCAN+rVV10": 310, "rev-vdW-DF2": 310, "PBEsol": 200}, "in_plane_intensity_km_per_mol": {"PBEsol": 220}, "bond_Å": {"r²SCAN+rVV10": 1.618, "rev-vdW-DF2": 1.63, "PBEsol": 1.625}, "force_constant_eV_per_Å2": 24.6}, {"assignment": "Si–O stretch of OH on Si", "at": "O97 O99 O100 O105 O106 O107", "share_percent": 59, "mixed_with": "motion of the slab's own bonds (21%); bend of OH on Si (18%)", "modes": 6, "harmonic_per_cm": {"r²SCAN+rVV10": 970, "rev-vdW-DF2": 949, "PBEsol": 960}, "range_per_cm": [951, 997], "harmonic_with_D_per_cm": 945, "normal_intensity_km_per_mol": {"r²SCAN+rVV10": 120, "rev-vdW-DF2": 70, "PBEsol": 100}, "in_plane_intensity_km_per_mol": {"PBEsol": 300}, "bond_Å": {"r²SCAN+rVV10": 1.619, "rev-vdW-DF2": 1.633, "PBEsol": 1.627}, "force_constant_eV_per_Å2": 28.2}, {"assignment": "bend of OH on Si", "at": "O105 O107", "share_percent": 48, "mixed_with": "Si–O stretch of OH on Si (35%)", "modes": 2, "harmonic_per_cm": {"r²SCAN+rVV10": 929, "rev-vdW-DF2": 910, "PBEsol": 926}, "range_per_cm": [918, 931], "normal_intensity_km_per_mol": {"r²SCAN+rVV10": 220, "rev-vdW-DF2": 250, "PBEsol": 190}, "in_plane_intensity_km_per_mol": {"PBEsol": 360}}, {"assignment": "bend of OH on Si", "at": "O100 O106", "share_percent": 65, "mixed_with": "Si–O stretch of OH on Si (19%); motion of the slab's own bonds (15%)", "modes": 2, "harmonic_per_cm": {"r²SCAN+rVV10": 865, "rev-vdW-DF2": 851, "PBEsol": 860}, "normal_intensity_km_per_mol": {"r²SCAN+rVV10": 68, "rev-vdW-DF2": 52, "PBEsol": 45}, "in_plane_intensity_km_per_mol": {"PBEsol": 130}}, {"assignment": "Si–O stretch of OH on Hf and Si", "at": "O104", "coupling_percent": 5, "modes": 1, "harmonic_per_cm": {"r²SCAN+rVV10": 819, "rev-vdW-DF2": 788, "PBEsol": 803}, "harmonic_with_D_per_cm": 792, "normal_intensity_km_per_mol": {"r²SCAN+rVV10": 6.4, "rev-vdW-DF2": 3.5, "PBEsol": 0.9}, "in_plane_intensity_km_per_mol": {"PBEsol": 240}, "bond_Å": {"r²SCAN+rVV10": 1.686, "rev-vdW-DF2": 1.7, "PBEsol": 1.693}, "force_constant_eV_per_Å2": 17.4}, {"assignment": "bend of OH on two Hf", "at": "O117", "modes": 1, "harmonic_per_cm": {"r²SCAN+rVV10": 791, "rev-vdW-DF2": 776, "PBEsol": 761}, "normal_intensity_km_per_mol": {"r²SCAN+rVV10": 34, "rev-vdW-DF2": 35, "PBEsol": 44}, "in_plane_intensity_km_per_mol": {"PBEsol": 360}}, {"assignment": "Hf–O stretch of OH on Hf", "at": "O114", "share_percent": 54, "mixed_with": "antisymmetric Hf–O stretch of O on two Hf (21%)", "coupling_percent": 9, "modes": 1, "harmonic_per_cm": {"r²SCAN+rVV10": 643, "rev-vdW-DF2": 624, "PBEsol": 634}, "harmonic_with_D_per_cm": 626, "normal_intensity_km_per_mol": {"r²SCAN+rVV10": 3.6, "rev-vdW-DF2": 0.3, "PBEsol": 0.1}, "in_plane_intensity_km_per_mol": {"PBEsol": 480}, "bond_Å": {"r²SCAN+rVV10": 1.959, "rev-vdW-DF2": 1.971, "PBEsol": 1.961}, "force_constant_eV_per_Å2": 20.3}, {"assignment": "symmetric Hf–O stretch of O on two Hf", "at": "O111", "share_percent": 55, "mixed_with": "symmetric Hf–O stretch of OH on two Hf (18%)", "coupling_percent": 5, "modes": 1, "harmonic_per_cm": {"r²SCAN+rVV10": 629, "rev-vdW-DF2": 610, "PBEsol": 617}, "normal_intensity_km_per_mol": {"r²SCAN+rVV10": 13, "rev-vdW-DF2": 15, "PBEsol": 10}, "in_plane_intensity_km_per_mol": {"PBEsol": 48}, "bond_Å": {"r²SCAN+rVV10": 1.956, "rev-vdW-DF2": 1.963, "PBEsol": 1.954}, "force_constant_eV_per_Å2": 17.5}, {"assignment": "Hf–O stretch of OH on two Hf", "at": "O117", "share_percent": 34, "mixed_with": "skeletal bend at Hf on three Cl and two O (18%)", "modes": 1, "harmonic_per_cm": {"r²SCAN+rVV10": 525, "rev-vdW-DF2": 515}, "normal_intensity_km_per_mol": {"r²SCAN+rVV10": 0.6, "rev-vdW-DF2": 0.7}, "bond_Å": {"r²SCAN+rVV10": 2.088, "rev-vdW-DF2": 2.098, "PBEsol": 2.088}, "force_constant_eV_per_Å2": 9.7}, {"assignment": "torsion of OH on Si", "at": "O97", "share_percent": 49, "coupling_percent": 5, "modes": 1, "harmonic_per_cm": {"r²SCAN+rVV10": 501, "rev-vdW-DF2": 498}, "normal_intensity_km_per_mol": {"r²SCAN+rVV10": 0.8, "rev-vdW-DF2": 0.3}}, {"assignment": "bend of OH on two Hf", "at": "O117", "share_percent": 62, "mixed_with": "Hf–O stretch of OH on two Hf (33%)", "modes": 1, "harmonic_per_cm": {"r²SCAN+rVV10": 472, "rev-vdW-DF2": 458, "PBEsol": 458}, "normal_intensity_km_per_mol": {"r²SCAN+rVV10": 85, "rev-vdW-DF2": 83, "PBEsol": 75}, "in_plane_intensity_km_per_mol": {"PBEsol": 85}}, {"assignment": "bend of OH on Hf", "at": "O114", "share_percent": 66, "mixed_with": "torsion of OH on Si (23%)", "modes": 1, "harmonic_per_cm": {"r²SCAN+rVV10": 469, "rev-vdW-DF2": 469, "PBEsol": 490}, "harmonic_with_D_per_cm": 361, "normal_intensity_km_per_mol": {"r²SCAN+rVV10": 11, "rev-vdW-DF2": 4.8, "PBEsol": 6.7}, "in_plane_intensity_km_per_mol": {"PBEsol": 82}}, {"assignment": "Hf–Cl stretch of Cl on Hf", "at": "Cl122", "share_percent": 75, "coupling_percent": 10, "modes": 1, "harmonic_per_cm": {"r²SCAN+rVV10": 328, "rev-vdW-DF2": 321, "PBEsol": 326}, "harmonic_with_D_per_cm": 323, "normal_intensity_km_per_mol": {"r²SCAN+rVV10": 0.3, "rev-vdW-DF2": 0.4, "PBEsol": 0.5}, "in_plane_intensity_km_per_mol": {"PBEsol": 85}, "bond_Å": {"r²SCAN+rVV10": 2.389, "rev-vdW-DF2": 2.395, "PBEsol": 2.384}, "force_constant_eV_per_Å2": 10.2}, {"assignment": "antisymmetric Hf–Cl stretch of Cl on Hf", "at": "Cl121", "coupling_percent": 8, "modes": 1, "harmonic_per_cm": {"r²SCAN+rVV10": 312, "rev-vdW-DF2": 302, "PBEsol": 306}, "normal_intensity_km_per_mol": {"r²SCAN+rVV10": 0.3, "rev-vdW-DF2": 0.0, "PBEsol": 0.7}, "in_plane_intensity_km_per_mol": {"PBEsol": 35}, "bond_Å": {"r²SCAN+rVV10": 2.402, "rev-vdW-DF2": 2.411, "PBEsol": 2.402}, "force_constant_eV_per_Å2": 9.9}], "strongest_left_out_for_their_coupling": ["antisymmetric Hf–O stretch of O on two Hf", "torsion of OH on Si", "bend of OH on Hf and Si", "skeletal bend at Hf on five O", "antisymmetric Hf–Cl stretch of Cl on Hf", "Hf–O stretch of O on Hf and Si"], "agreement": "rev-vdW-DF2's wavenumbers lie a mean 2.8% below r²SCAN+rVV10's, and it agrees on the order of 64 of 64 pairs of bands 20 to 200 cm⁻¹ apart. PBEsol's wavenumbers lie a mean 2.5% below r²SCAN+rVV10's, and it agrees on the order of 51 of 52 pairs of bands 20 to 200 cm⁻¹ apart.", "positions_Å": "Si73 4.96 7.44 11.08; Si74 1.26 10.58 11.02; Si75 -4.13 4.25 11.13; Si76 -2.48 13.74 11.14; Si81 5.07 12.20 11.43; Si82 1.35 15.42 11.57; Si83 8.83 9.03 11.56; Si84 -0.30 5.93 11.56; O97 5.07 8.29 12.46; O98 1.53 11.24 12.47; O99 -3.99 4.92 12.60; O100 -2.41 14.32 12.64; H101 4.62 7.95 13.25; H102 -3.10 4.92 12.99; H103 -1.56 14.62 12.99; O104 4.70 11.43 12.89; O105 1.04 14.79 13.02; O106 8.71 8.40 13.03; O107 -0.54 5.26 13.02; H108 8.36 7.50 13.11; H109 -0.29 5.81 13.77; Hf110 2.73 11.37 13.99; O111 3.55 9.69 14.57; H112 5.07 10.53 12.98; O114 2.88 13.24 14.56; H115 1.73 14.35 13.54; H116 3.31 13.79 15.22; O117 1.38 10.57 15.35; H118 0.42 10.70 15.37; Hf119 2.26 8.58 15.50; Cl121 0.01 7.92 14.93; Cl122 3.21 6.57 14.61; Cl123 2.71 8.53 17.78"}, "difference_spectrum": {"about": "r²SCAN+rVV10's harmonic spectrum of the moving groups alone, after the step less before, for a field along the normal, with Gaussian lines 20 cm⁻¹ wide at half height. These are its largest peaks above 1150 cm⁻¹ that come from the bands given, each as the km/mol of one line of the same height. A band that only shifts makes a loss beside a gain, though one of the two can be too low or too weak to be listed. Gases aren't included. Nor are any groups that were held, whose intensities can change by as much or more, as an adsorbate screens or turns them.", "peaks": [{"per_cm": 3928, "loss": 100, "mostly": "O–H stretch of OH on Hf"}, {"per_cm": 3860, "gain": 35, "mostly": "O–H stretch of OH on Hf"}, {"per_cm": 3806, "loss": 18, "mostly": "O–H stretch of OH on Hf"}, {"per_cm": 3780, "gain": 11, "mostly": "O–H stretch of OH on Si"}, {"per_cm": 3750, "loss": 4.6, "mostly": "O–H stretch of weakly hydrogen-bonded OH on Si"}, {"per_cm": 3699, "gain": 140, "mostly": "O–H stretch of weakly hydrogen-bonded OH on Si"}, {"per_cm": 3676, "loss": 7.9, "mostly": "O–H stretch of weakly hydrogen-bonded OH on Si"}, {"per_cm": 3641, "gain": 160, "mostly": "O–H stretch of weakly hydrogen-bonded OH on Si"}, {"per_cm": 3550, "gain": 130, "mostly": "O–H stretch of hydrogen-bonded OH on Si"}, {"per_cm": 3359, "loss": 380, "mostly": "O–H stretch of hydrogen-bonded OH on Si"}, {"per_cm": 3331, "loss": 71, "mostly": "O–H stretch of hydrogen-bonded OH on Si"}]}, "run_times": ["r²SCAN+rVV10 relaxation in VASP, after a rough warm-up in PBEsol, 2 runs (118 to 121 atoms): 982 to 2,145 s each on 32 vCPUs (AMD EPYC, Intel Xeon).", "r²SCAN+rVV10 force constants and dipole derivatives by finite differences in VASP, after a rough warm-up in PBEsol, 30 runs (118 to 121 atoms): 1,148 to 7,845 s each on 32 vCPUs (AMD EPYC, Intel Xeon).", "rev-vdW-DF2 relaxation in VASP, after a rough warm-up in PBEsol, 2 runs (118 to 121 atoms): 1,925 to 2,139 s each on 16 vCPUs (AMD EPYC).", "rev-vdW-DF2 force constants and dipole derivatives by finite differences in VASP, after a rough warm-up in PBEsol, 26 runs (118 to 121 atoms): 979 to 11,616 s each on 16 vCPUs (AMD EPYC, Intel Xeon).", "PBEsol relaxation in VASP, after a rough warm-up in PBEsol, 2 runs (118 to 121 atoms): 1,221 to 2,201 s each on 16 vCPUs (AMD EPYC).", "PBEsol force constants and dipole derivatives by finite differences in VASP, after a rough warm-up in PBEsol, 26 runs (118 to 121 atoms): 648 to 4,887 s each on 16 vCPUs (AMD EPYC, Intel Xeon).", "PBEsol Born charges by perturbation theory in VASP, after a rough warm-up in PBEsol, 2 runs (118 to 121 atoms): 5,049 to 6,245 s each on 16 vCPUs (AMD EPYC)."]}